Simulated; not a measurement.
{"formula": "C14H18O6", "space_group": "P-1", "property": "Bader charges", "method": {"name": "r²SCAN+rVV10, with Bader's analysis of the density", "program": "our DFT code", "known_error": "In our tests on over 100 crystals, our DFT code's and VASP's mean charges of an element differed by 0.01 e in the median, and by about 0.3 e at most, in perchlorates, where our DFT code's match a calculation with all the electrons."}, "notes": ["Sites are numbered by element in the order of the structure's list, and are given only where an element's atoms differ by 0.05 e or more.", "A Bader charge is not an oxidation state: in a salt it's usually smaller, and in an alloy it also counts how the atoms share the space.", "Our own script averages the atoms' charges, and gives any maximum of the density on a bond between two like atoms of a non-metal or metalloid to those atoms.", "The remaining notes are on the crystal's structure and ground state.", "In a crystal of molecules, the gap in r²SCAN+rVV10 was typically 35 to 45% narrower than by G₀W₀ in our tests."], "values": {"mean_charges_e": {"C": 0.37, "H": 0.12, "O": -1.22}, "charges_of_unlike_sites_e": {"C1": 0.48, "C2": 0.0, "C3": 0.04, "C4": 1.64, "C5": 0.51, "C6": -0.02, "C7": -0.03, "H1": 0.06, "H2": 0.08, "H3": 0.05, "H4": 0.02, "H5": 0.04, "H6": 0.65, "H7": 0.08, "H8": 0.05, "H9": 0.02, "O1": -1.17, "O2": -1.23, "O3": -1.26}, "mean_basin_volumes_Å3": {"C": 8.3, "H": 5.7, "O": 15.3}}, "structure": {"cell": {"a": 4.705, "b": 6.625, "c": 10.78, "alpha": 84.29, "beta": 78.96, "gamma": 71.24}, "sites": [["C", "2i", 0.0162, 0.284, 0.2313], ["C", "2i", 0.0889, 0.9148, 0.3307], ["C", "2i", 0.2325, 0.0911, 0.2877], ["C", "2i", 0.2807, 0.7325, 0.4014], ["C", "2i", 0.2866, 0.6387, 0.9315], ["C", "2i", 0.3992, 0.7167, 0.0207], ["C", "2i", 0.3884, 0.4203, 0.911], ["H", "2i", 0.0343, 0.8518, 0.2516], ["H", "2i", 0.1292, 0.0246, 0.6054], ["H", "2i", 0.1295, 0.4038, 0.1954], ["H", "2i", 0.1831, 0.6432, 0.6976], ["H", "2i", 0.3024, 0.1406, 0.3677], ["H", "2i", 0.33, 0.4433, 0.4613], ["H", "2i", 0.3172, 0.8868, 0.0355], ["H", "2i", 0.3009, 0.3552, 0.8436], ["H", "2i", 0.4398, 0.0319, 0.2181], ["O", "2i", 0.0815, 0.787, 0.8692], ["O", "2i", 0.2103, 0.5556, 0.4042], ["O", "2i", 0.4818, 0.7478, 0.4549]], "relaxed_in": "r²SCAN+rVV10", "starting_structure": "a measured one from the Crystallography Open Database"}, "ground_state": {"method": "r²SCAN+rVV10", "program": "our DFT code", "energy_above_hull_meV_per_atom": 161, "magnetic_order": "none"}, "notes_on_the_results": {"notes": ["The remaining notes are on the crystal's structure and ground state.", "Its volume ends 9% smaller than in the measured structure from which it began. The calculation leaves out thermal and zero-point expansion."]}, "run_times": {"this_property": ["Our DFT code, r²SCAN+rVV10 single point with Bader charges (38 atoms, 144 k-points): 19 s on 16 vCPUs (AMD EPYC)."]}}